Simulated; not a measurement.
{"formula": "Mg3Al2Si3O12", "space_group": "Ia-3d", "property": "point defect", "of": {"defect": "Sc on Mg's site"}, "method": {"name": "r²SCAN supercell at one k-point, searched from several starting structures in PBEsol, relaxed in VASP, given its energies by single points in our DFT code, corrected for its size, and set against HSE06's band edges", "program": "VASP 6.6.1 for the supercells' structures, with our DFT code for their energies, our DFT code for the band edges and the permittivity, and pydefect 0.10.1 for the correction", "known_error": "Twenty donors' levels were 0.15 eV from measured ones on average, but the seven deeper than 0.1 eV were 0.4 off and the worst 1.4; formation energies were 0.5 eV off for Schottky and Frenkel pairs, nearly all in halides, and a like calculation of neutral oxygen vacancies was 0.8 eV off. All those tests but the oxygen vacancies' had VASP's energies for the supercells, and not our DFT code's. The cells weren't relaxed again in our DFT code, which would usually change the energies only slightly. A capture's relaxation and emission peak are more sensitive to that."}, "notes": ["Charges from +1 to −1 were calculated, in a supercell of 80 atoms whose images lie 9.9 Å apart. There, at one mean-value k-point, away from Γ, VASP relaxed twelve defect structures with PBEsol, and then, with r²SCAN, the best at each charge that the defect held. A relaxation stops, often at its first step in the second functional, once it is predicted to gain under 4 meV more in the first or 8 meV in the second, and that gain is counted. One that runs out of steps may have up to 50 meV left. The size correction (after Kumagai and Oba) uses a static permittivity of 13.1.", "The remaining notes are on the crystal's structure and ground state.", "The gap in r²SCAN is typically 20 to 30% too narrow, by our tests."], "caution": "Some of these results are doubtful; see the notes after them.", "structure": {"cell": {"a": 11.449}, "sites": [["Mg", "24c", 0.125, 0, 0.25], ["Al", "16a", 0, 0, 0], ["Si", "24d", 0.375, 0, 0.25], ["O", "96h", 0.033, 0.5506, 0.3467]], "relaxed_in": "r²SCAN", "starting_structure": "a measured one from the Crystallography Open Database"}, "values": {"host_band_gap_eV": 7.05, "stable_charges": [1, 0], "transition_levels": [{"charges": "+1/0", "above_valence_band_eV": 5.94, "below_conduction_band_eV": 1.12}], "formation_energy_with_fermi_level_at_valence_band_top_eV": {"+1": -4.43, "0": 1.5, "-1": 8.94}, "formation_energy_with_fermi_level_in_mid_gap_eV": -0.91, "growth_for_these_energies": {"favours_the_defect": "most", "chemical_potentials_from_elements_at_0_K_eV": {"Sc": -2.98, "Mg": -1.68}, "in_equilibrium_with": ["the phases into which the crystal would decompose, in its place", "elemental Si", "solid MgAl₂O₄ from the Materials Project", "solid Al₂SiO₅ from the Materials Project", "solid MgSiO₃ from the Materials Project", "solid Sc₂Si₂O₇ from the Materials Project"]}, "unpaired_electrons": {"+1": 0, "0": 1}, "capture_of_a_carrier": {"charge_before": 0, "captures": "hole", "zero_phonon_line_eV": 5.94, "relaxation_energy_eV": 1.15, "mean_phonon_energy_meV": 82, "huang_rhys_factor": null, "classical_barrier_to_nonradiative_capture_eV": null, "emission_peak_if_radiative_eV": 4.79, "emission_width_at_300_K_eV": 0.75}}, "ground_state": {"method": "r²SCAN", "program": "our DFT code", "energy_above_hull_meV_per_atom": 17, "magnetic_order": "none"}, "notes_on_the_results": {"notes": ["Aligned by the mean electrostatic potential, HSE06's valence-band top lies 0.89 eV below r²SCAN's, and its conduction-band bottom 0.14 eV above r²SCAN's, whose gap is 6.03 eV with the supercell's settings. Unless it is said below, a deep level stays put while those edges move, so its depth changes by that edge's shift.", "The formation energies and levels are from single points in our DFT code with r²SCAN, at the same k-point, on the structures that VASP relaxed: the perfect cell's and the defect's at charges of +1, 0 and −1. The elements' energies are our DFT code's too, as the chemical potentials are. The structures, the spins, the orbitals that decide which states count and the relaxation that follows a capture are VASP's. So are r²SCAN's own gap and band edges above, and the energy by which the perfect crystal traps a carrier, which therefore compares only roughly with the energies here.", "No negative state was found to be stable in the gap (though the crossing (0/−1) lies only 0.38 eV inside the conduction band).", "At a charge of +1, it has 8 O at 2.18 to 2.29 Å, where Mg had 8 O at 2.20 to 2.34 Å. At a charge of 0, with one unpaired electron and 96% of the atoms' spin on one Sc, it has 8 O at 2.28 to 2.36 Å, where Mg had 8 O at 2.20 to 2.34 Å.", "These energies put the crystal 17 meV per atom above its competing phases of other formulas, which is within the functional's error, so it is taken as level with them, which narrows the chemical potentials' range or fixes them.", "At a charge of 0 the defect can capture a hole from the valence-band top, which frees 5.94 eV. The atoms then move, by 1.3 amu^½ Å in mass-weighted distance, and give 1.15 eV to phonons, so the emission peaks at 4.79 eV. Of that relaxation, 0.56 eV is the correction for the cell's size, mostly for the ions' polarisation beyond it. The motion and its forces are only those within the cell. By the forces that set off that motion, the phonons' mean energy is 82 meV. That makes the band 0.72 eV wide at half its height in the cold, and 0.75 eV at 300 K. The classical barrier to capture and the Huang–Rhys factor are too sensitive to the small forces that were left on the initial structure to be given. Any error in HSE06's gap passes into these energies. Stiff modes rule the phonons' mean energy, so a Huang–Rhys factor made from it would be a lower bound. The hole is taken from its band's edge, though by this method it first traps itself in this crystal, by 1.09 eV, which would lower the zero-phonon line by as much. In our tests in GaN, this method's emission peaks were 0.15 to 0.9 eV too low.", "Where Sc has a partly filled d or f shell, its levels are less sure, since r²SCAN misplaces such a shell. At a charge of −1 the extra electrons spread widely from each of the search's usual starting structures that settled in PBEsol, whose conduction band lies too low. So four distorted starting structures were relaxed again at a k-point where that band lies 1.20 eV higher. The lowest structure that kept those electrons localised was relaxed in r²SCAN at the usual k-point, and kept them there too.", "O₂ is taken as no richer than at 1000 K and 1 bar, and all else is at 0 K. With the Fermi level less than 4.43 eV above the valence-band top its energy is below zero, so it would form until it had pushed the Fermi level back.", "Only the nearest neighbours are listed, so longer bonds may be left out. HSE06 often makes so wide a gap too narrow, by a few tenths of an eV or, in the widest, by over 2 eV, so levels may lie further from one edge or both than is given, and one just inside the true gap may be missed. The edges' error also passes into the formation energies of charged states, and of those with a shallow or localised carrier."]}, "run_times": {"this_property": ["Our DFT code, r²SCAN single point (80 atoms, 3×3×3 k-mesh): 8 s on 16 vCPUs (AMD EPYC).", "Our DFT code, HSE06 single point (80 atoms, 2×2×2 k-mesh): 2.9 min on 16 vCPUs (AMD EPYC).", "Our DFT code, r²SCAN single point with band energies (80 atoms, 3×3×3 k-mesh, bands at 4 k-points): 12 s on 16 vCPUs (AMD EPYC).", "Our DFT code, r²SCAN DFPT Γ-point phonons, permittivity and Born charges with their ground state (80 atoms, 3×3×3 k-mesh, further k-points of its own for the field's response): 2.5 min on 16 vCPUs (AMD EPYC).", "pydefect, finite-size charge corrections, 14 runs: 2 to 3 s each on 4 vCPUs (AMD EPYC), summing to 35 s.", "Our DFT code, r²SCAN single point, 4 runs (80 atoms, 1 k-point): from 61 s (charged cell) to 2.2 min (spin-polarised) on 4 vCPUs (Intel Xeon), summing to 6.2 min.", "Its runs, timed or not, include those on the perfect crystal, and any on an element, but not those behind its hull of competing phases."]}}